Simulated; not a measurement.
{"formula": "ScSeS", "space_group": "P-1", "property": "quasiparticle band gap", "method": {"name": "G₀W₀ from r²SCAN, without phonons or spin–orbit coupling, but for the values that name the coupling", "program": "dft", "known_error": "In our tests on 44 semiconductors without heavy atoms, none an oxide, G₀W₀ from r²SCAN missed the measured band gap by 0.15 eV on average, and was more often too wide."}, "notes": ["For the gap with spin–orbit coupling, each band edge is moved as the coupling moves it in r²SCAN.", "The DFT code gives the quasiparticle levels, and our own scripts extrapolate them in plane waves and k-points and interpolate them onto a denser mesh of k-points.", "Coordinates of k are in the reciprocal axes of the conventional cell."], "caution": "Some of these results are doubtful; see the notes after them.", "values": {"band_gap_eV": 2.17, "gap_type": "direct, or nearly so", "valence_top_at": "near k = (0.18, 0.47, 0.45)", "conduction_bottom_at": "near k = (0.18, 0.47, 0.45)", "least_direct_gap_eV": 2.17, "numerical_error_eV": 0.06, "quasiparticle_weight_at_valence_top": 0.76, "quasiparticle_weight_at_conduction_bottom": 0.75, "gap_between_the_same_states_in_r²SCAN_eV": 1.39, "gap_between_the_same_states_with_bare_exchange_eV": 7.3, "band_gap_with_spin_orbit_eV": 2.15, "gap_type_with_spin_orbit": "indirect, but nearly direct", "valence_top_with_spin_orbit_at": "zone-boundary point k = (0, 0.5, 0)", "conduction_bottom_with_spin_orbit_at": "zone-boundary point k = (0.5, 0.5, 0.5)", "least_direct_gap_with_spin_orbit_eV": 2.16}, "structure": {"cell": {"a": 3.892, "b": 5.166, "c": 6.981, "alpha": 70.28, "beta": 77.33, "gamma": 87.69}, "sites": [["Sc", "2i", 0.2078, 0.1741, 0.1787], ["Se", "2i", 0.3939, 0.7741, 0.5253], ["S", "2i", 0.2039, 0.7188, 0.0767]], "relaxed_in": "r²SCAN", "starting_structure": "a calculated one from the Alexandria database"}, "ground_state": {"method": "r²SCAN", "program": "dft", "energy_above_hull_meV_per_atom": 67, "band_gap_eV": 1.33, "magnetic_order": "none"}, "notes_on_the_results": {"notes": ["Other k-points, in another valley or along a flat band, lie so near an edge in energy that whether the gap is direct is too close to tell. Taken at face value, the valence band is about as high at the zone-boundary point k = (0, 0.5, 0) as at a point near k = (0.18, 0.47, 0.45), and the conduction band is about as high at the zone-boundary point k = (0.5, 0.5, 0.5) as at a point near k = (0.18, 0.47, 0.45).", "In r²SCAN the conduction-band bottom is at the zone-boundary point k = (0.5, 0.5, 0.5), where G₀W₀'s band is too near its own bottom to tell which is lower.", "In r²SCAN, G₀W₀'s two edge states lie 0.06 eV farther apart than r²SCAN's own band edges.", "On 128 k-points, with the screening and the empty bands cut off at 100 eV, G₀W₀'s gap is an unconverged 2.17 eV. Extrapolating the mesh, from 64 and 128 points, changes that by −0.02 eV. Extrapolating the basis, by runs with harder PAW files and cutoffs of up to 260 eV on a coarser mesh, and by a remainder that is fitted to higher cutoffs in small cells, changes it by +0.01 eV. The numerical error is about ±0.06 eV, mostly from the basis.", "Spin–orbit coupling changes r²SCAN's gap by under 0.02 eV."]}, "run_times": {"this_property": ["G₀W₀@r²SCAN quasiparticle energies with their ground state, 2 runs (6 atoms): 25 s (2×2×2 k-mesh, 1,259 bands, 260 eV screening cutoff) and 37 s (64 k-points, 326 bands, 100 eV screening cutoff) on 16 vCPUs (AMD EPYC).", "G₀W₀@r²SCAN quasiparticle energies with their ground state (6 atoms, 128 k-points, 326 bands, 100 eV screening cutoff): 19 s on 60 vCPUs (AMD EPYC).", "G₀W₀@r²SCAN quasiparticle energies with their ground state, 3 runs (6 atoms, 2×2×2 k-mesh): from 13 s (326 bands, 100 eV screening cutoff) to 28 s (653 bands, 165 eV screening cutoff) on 4 vCPUs (AMD EPYC), summing to 56 s.", "r²SCAN single point with band energies, 2 runs (6 atoms, 72 k-points): 3 s (bands at 2 k-points) and 9 s (bands at 70 k-points) on 4 vCPUs.", "r²SCAN+SOC single point with band energies (6 atoms, 72 k-points, with a search for the band edges over many further k-points): 5 s on 16 vCPUs (AMD EPYC).", "Together these used 41 vCPU-minutes."]}}